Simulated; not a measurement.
{"formula": "SrPt2In", "space_group": "Pmma", "property": "electric field gradients and quadrupole couplings", "method": {"name": "r²SCAN", "program": "dft", "known_error": "These runs use's own PAW data, which differ from the ground state's."}, "notes": ["The gradients are for atoms at rest. Vzz is the tensor's principal value of largest size. A coupling is the size of eQVzz/h, for the isotope's tabulated quadrupole moment Q (Stone, IAEA, INDC(NDS)-0833, 2021). A site's number counts its element's sites in the structure's order.", "Spin–orbit coupling is left out, which can move the gradients at and beside Pt and In. In our tests it moved some heavy elements' by next to nothing, and Bi's in Bi₂Se₃ by over half."], "caution": "Some of these results are doubtful; see the notes after them.", "structure": {"cell": {"a": 5.659, "b": 4.383, "c": 7.335}, "sites": [["Sr", "2e", 0.25, 0, 0.282], ["Pt", "2b", 0, 0.5, 0], ["Pt", "2e", 0.25, 0, 0.8684], ["In", "2f", 0.25, 0.5, 0.6562]], "relaxed_in": "r²SCAN", "starting_structure": "a calculated one from the Alexandria database"}, "values": {"sites": {"Sr": {"Vzz_1e21_V_per_m2": -3.35, "asymmetry": 0.81, "isotope": "87Sr", "quadrupole_coupling_size_MHz": 24.7, "highest_NQR_line_MHz": 3.88}, "Pt1": {"Vzz_1e21_V_per_m2": 18.8, "asymmetry": 0.48, "Vzz_axis": "at 82° to its shortest bond (to Pt)"}, "Pt2": {"Vzz_1e21_V_per_m2": -23.3, "asymmetry": 0.09, "Vzz_axis": "along b"}, "In": {"Vzz_1e21_V_per_m2": 15.1, "asymmetry": 0.0, "isotope": "115In", "quadrupole_coupling_size_MHz": 282, "highest_NQR_line_MHz": 46.9}}}, "ground_state": {"method": "r²SCAN", "program": "dft", "energy_above_hull_meV_per_atom": 95, "magnetic_order": "none"}, "notes_on_the_results": {"notes": ["By Löwdin's projections in the DFT code, Pt1's d orbitals hold 9.05 electrons, and dxy + dx²−y² − (dxz + dyz)/2 − dz² is −0.14, with z along the axis of Vzz; Pt2's d orbitals hold 9.07 electrons, and dxy + dx²−y² − (dxz + dyz)/2 − dz² is +0.14, with z along the axis of Vzz. These counts move charge from anions to cations, so they compare only between sites with like neighbours, and to about 0.03 electron. A positive imbalance makes Vzz more positive, but uneven p orbitals, which aren't counted, often outweigh it.", "The gradient at Pt1 and Pt2 is what is left of large parts that cancel.", "At Sr and In, a coarser mesh of k-points may change the gradient by up to a quarter, or by 0.04 × 10²¹ V/m² where it is small.", "We haven't compared a gradient at Pt1 and Pt2 with measurement, so the known error doesn't cover it.", "Where the asymmetry is near 1, Vzz's sign and axis say little."]}, "run_times": {"this_property": ["r²SCAN single point with electric field gradients (8 atoms, 2,080 k-points): 3.6 min on 4 vCPUs (Intel Xeon).", "r²SCAN single point with electric field gradients on a coarser k-mesh as a check (8 atoms, 960 k-points): 36 s on 4 vCPUs (Intel Xeon).", "r²SCAN single point (8 atoms, 480 k-points): 44 s on 4 vCPUs (Intel Xeon).", "Together these used 20 vCPU-minutes."]}}